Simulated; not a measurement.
{"formula": "CeRu4Sb12", "space_group": "Im-3", "property": "a calculation that gave no result", "of": "relaxed structure and ground state", "method": {"name": "vdW-DF-cx", "program": "VASP 6.6.1", "in_general": "The crystal is relaxed with density functional theory in VASP, a plane-wave PAW code, using vdW-DF-cx, a nonlocal van der Waals functional, with spin. DFT starts from a learned potential's guess (PET-MAD or PET-OMat) where that lies near the starting structure, and from the starting structure too where the guess goes far. A few collinear magnetic orders are tried wherever a moment survives, and the relaxation keeps the starting symmetry unless such an order lowers it. All this is at 0 K, for perfectly ordered crystals, without zero-point energy, spin–orbit coupling or a Hubbard U. VASP gives the energies, forces and stresses, and our own optimiser moves the atoms and the cell, with the stress corrected for the finite cutoff."}, "notes": ["Its times may leave out other runs that it had begun."], "structure": {"relaxed_in": null, "starting_structure": "a calculated one from the Materials Project", "before_relaxation": {"space_group": "Im-3", "cell": {"a": 9.377}, "sites": [["Ce", "2a", 0, 0, 0], ["Ru", "8c", 0.25, 0.25, 0.25], ["Sb", "24g", 0, 0.158, 0.3383]]}}, "notes_on_the_results": {"notes": ["The electrons did not reach self-consistency."]}, "run_times": {"this_calculation": ["VASP, vdW-DF-cx single point, with its SCF unconverged (17 atoms, 3×3×3 k-mesh, spin-polarised, light settings): 30 min on 32 vCPUs (Intel Xeon).", "VASP, check of an input that wasn't run, unfinished, 2 runs: 1 to 2 s each on 32 vCPUs (Intel Xeon).", "VASP, vdW-DF-cx single point (17 atoms, 3×3×3 k-mesh, spin-polarised, light settings): 22 min on 32 vCPUs (Intel Xeon).", "The learned potential PET-OMat, finite-difference Hessian to precondition DFT's relaxation (17 atoms): 7 s on 4 vCPUs (Intel Xeon).", "VASP, vdW-DF-cx relaxation, with its SCF unconverged, 2 runs (17 atoms, 4×4×4 k-mesh, spin-polarised): 64 to 66 min each on 32 vCPUs (Intel Xeon).", "Together these used 97 vCPU-hours."]}}